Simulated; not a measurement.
{"formula": "La4AgAu3", "space_group": "Pmm2", "property": "orbital make-up of the electronic states", "method": {"name": "r²SCAN, with Löwdin's projections of the states", "program": "our DFT code", "known_error": "In our tests on 61 crystals, our DFT code and VASP agreed within 0.05 eV on a centre and 1 point on a share nine times in ten, but another choice of orbitals often changes a share by 10 to 60% of itself, and typically moves a centre by 0.1 eV, or by 0.3 for an early metal's d and 0.7 for a metal's p."}, "notes": ["Our DFT code projects the states on free atoms' orbitals, made orthogonal by Löwdin's method, and our own script averages over energy, so counts and shares are approximate.", "A shell's centre is the mean energy of the middle 80% of its filled states, over all its element's atoms, and its marks are the means around their 10% and 90% points. Its count includes its share of the bonds, so a formally empty shell has one too.", "Energies are from the Fermi level, and states are counted down to −12 eV, or −17 for La 5d. A shell may have gaps between its marks, so its centre is a mean and needn't be a level. Weight in a distant band can pull a mark far out, and the centre too.", "Densities of states are of both spins, and are converged to about 5%, except beside narrow peaks and in dips. Those at the Fermi level are averaged over about 0.1 eV, so beside a steep edge they take in its tail.", "The rest of the states lies in shells that aren't named, such as most elements' outer s, or in no orbital, as between the atoms. Most metals' empty p shells aren't projected on, so their neighbours' counts and shares take in part of that weight.", "The d shell of La is wide enough to take in part of the neighbours' states, so its weight in the filled states and at the Fermi level can be too high.", "The f shell of La is empty in the free atom, so its count is mixed in from other states, and its weight in the filled states and at the Fermi level depends much on the projection.", "These states are calculated without spin–orbit coupling, which would split Au 5d."], "structure": {"cell": {"a": 4, "b": 4.832, "c": 11.572}, "sites": [["La", "1a", 0, 0, 0], ["La", "1b", 0, 0.5, 0.2663], ["La", "1c", 0.5, 0, 0.493], ["La", "1d", 0.5, 0.5, 0.7676], ["Ag", "1a", 0, 0, 0.7126], ["Au", "1b", 0, 0.5, 0.5482], ["Au", "1c", 0.5, 0, 0.219], ["Au", "1d", 0.5, 0.5, 0.0451]], "relaxed_in": "r²SCAN", "starting_structure": "a calculated one from the Alexandria database"}, "values": {"filled_shells": {"La 5d": {"electrons_per_atom": 2.2, "centre_eV": -2.04, "lower_mark_eV": -5.5, "upper_mark_eV": -0.2}, "La 4f": {"electrons_per_atom": 0.2, "centre_eV": -2.06, "lower_mark_eV": -5.4, "upper_mark_eV": -0.1}, "Ag 4d": {"electrons_per_atom": 9.7, "centre_eV": -5.33, "lower_mark_eV": -5.8, "upper_mark_eV": -4.6}, "Au 5d": {"electrons_per_atom": 9.5, "centre_eV": -5.0, "lower_mark_eV": -5.6, "upper_mark_eV": -4.3}}, "states_at_the_fermi_level_per_eV_per_atom": 0.64, "mean_states_per_eV_per_atom_in_ranges_from_the_fermi_level": {"−1.5 to 0 eV": 0.63, "−0.3 to 0 eV": 0.86, "0 to 0.3 eV": 0.66, "0 to 1.5 eV": 1.24}, "shares_at_the_fermi_level_percent": {"La 5d": 66, "La 4f": 8, "Au 5d": 2, "Ag 4d": 1, "the rest": 23}, "states_at_the_fermi_level_per_eV_per_atom_of_its_element": {"La 5d": 0.85, "La 4f": 0.1, "Ag 4d": 0.033, "Au 5d": 0.043}}, "ground_state": {"method": "r²SCAN", "program": "our DFT code", "energy_above_hull_meV_per_atom": 2, "magnetic_order": "none"}, "notes_on_the_results": {"notes": ["Within 1.5 eV of the Fermi level the density of states, per eV and atom and averaged over about 0.1 eV, is highest (1.91) at +0.95 eV. Within 1.5 eV of the Fermi level it is lowest (0.17) at the lower end of that range."]}, "run_times": {"this_property": ["Our DFT code, r²SCAN single point with density of states (8 atoms, 216 k-points, 1,344-point k-mesh for the density of states): 55 s on 16 vCPUs (AMD EPYC)."]}}